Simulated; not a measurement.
{"formula": "La3Ni4Si4", "space_group": "Immm", "property": "electric field gradients and quadrupole couplings", "method": {"name": "r²SCAN", "program": "our DFT code", "known_error": "In our tests on 74 crystals, 83 quadrupole couplings of various elements lay typically 10% from the measured ones, and within 25% four times in five, though small ones can be far off."}, "notes": ["The gradients are for atoms at rest. Vzz is the tensor's principal value of largest size. A coupling is the size of eQVzz/h, for the isotope's tabulated quadrupole moment Q (Stone, IAEA, INDC(NDS)-0833, 2021). A site's number counts its element's sites in the structure's order."], "caution": "Some of these results are doubtful; see the notes after them.", "values": {"sites": {"La1": {"Vzz_1e21_V_per_m2": 4.25, "asymmetry": 0.87, "Vzz_axis": "along c", "isotope": "139La", "quadrupole_coupling_size_MHz": 21.2, "highest_NQR_line_MHz": 4.16}, "La2": {"Vzz_1e21_V_per_m2": -7.76, "asymmetry": 0.8, "Vzz_axis": "along b", "isotope": "139La", "quadrupole_coupling_size_MHz": 38.7, "highest_NQR_line_MHz": 7.72}, "Ni1": {"Vzz_1e21_V_per_m2": 0.64, "asymmetry": 0.32, "isotope": "61Ni", "quadrupole_coupling_size_MHz": 2.52, "highest_NQR_line_MHz": 1.28}, "Ni2": {"Vzz_1e21_V_per_m2": 6.14, "asymmetry": 0.46, "isotope": "61Ni", "quadrupole_coupling_size_MHz": 24.1, "highest_NQR_line_MHz": 12.4}, "Si1": {"Vzz_1e21_V_per_m2": 2.27, "asymmetry": 0.43}, "Si2": {"Vzz_1e21_V_per_m2": -0.25, "asymmetry": 0.15}}}, "structure": {"cell": {"a": 4.103, "b": 4.214, "c": 23.509}, "sites": [["La", "2a", 0, 0, 0], ["La", "4j", 0.5, 0, 0.1501], ["Ni", "4i", 0, 0, 0.2482], ["Ni", "4j", 0.5, 0, 0.3995], ["Si", "4i", 0, 0, 0.4477], ["Si", "4j", 0.5, 0, 0.2982]], "relaxed_in": "r²SCAN", "starting_structure": "a calculated one from the Materials Project"}, "ground_state": {"method": "r²SCAN", "program": "our DFT code", "energy_above_hull_meV_per_atom": 11, "magnetic_order": "none"}, "notes_on_the_results": {"notes": ["The gradient at Ni1 and Ni2 is less sure than the known error says. In our repeats of gradients over 0.3 × 10²¹ V/m² that passed our other checks, our DFT code's and VASP's sizes differed by over a quarter at 17 of 48 sites of Ni and 12 of 44 of Ir, against 4% of all others.", "At Ni1, Ni2, Si1 and Si2, a coarser mesh of k-points may change the gradient by up to a quarter, or by 0.04 × 10²¹ V/m² where it is small.", "Where the asymmetry is near 1, Vzz's sign and axis say little."]}, "run_times": {"this_property": ["Our DFT code, r²SCAN single point with electric field gradients (11 atoms, 960 k-points): 12 s on 16 vCPUs (AMD EPYC).", "Our DFT code, r²SCAN single point with electric field gradients (11 atoms, 480 k-points): 48 s on 4 vCPUs (AMD EPYC).", "Together these used 6.4 vCPU-minutes."]}}